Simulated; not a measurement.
{"formula": "CaAuP", "space_group": "P6_3/mmc", "property": "surface energy and work function", "of": {"face": "(0 0 0 1)", "termination": "half a plane of Ca, with AuP at 1.98 Å beneath it as cut"}, "method": {"name": "r²SCAN on a slab", "program": "dft", "known_error": "In our r²SCAN tests, work functions were 0.2 eV too low on average and up to 0.7 (37 faces of 16 crystals), and five elements' mean surface energies within 21% of measurement; compounds' are untested."}, "notes": ["Those differ slightly, which adds to the error of any difference between the runs, and can by itself fail a check.", "The surface stress is rough: in our test on one face of a metal, it went from 0.8 to 1.9 N/m with the mesh and the thickness.", "The cut leaves half of one plane on each side, and a face that ends in a whole plane can have very different values.", "The cut breaks 19.1 Ca–Au (3.16 Å) and 19.1 Ca–P (3.16 Å) bonds per nm², for the two new faces together.", "The slab is bare and stoichiometric. A learned potential (PET-OMat) chose its cut and starting positions, from which r²SCAN relaxed it. A reconstruction may have been missed, and no other thickness was tried.", "The values leave out spin–orbit coupling."], "values": {"surface_energy_J_per_m2": 1.02, "work_function_eV": 1.73, "tensile_surface_stress_averaged_over_directions_N_per_m": 0.0, "outer_atoms_move_out_from_slab_middle_A": {"Ca": -0.41}}, "structure": {"cell": {"a": 4.263, "c": 7.927}, "sites": [["Ca", "2a", 0, 0, 0], ["Au", "2c", "1/3", "2/3", 0.25], ["P", "2d", "1/3", "2/3", 0.75]], "relaxed_in": "r²SCAN", "starting_structure": "a measured one from the Crystallography Open Database", "slab": {"atoms": 24, "thickness_A": 15.9, "surface_cell": {"a": 4.26, "b": 7.38, "gamma": 90.0}}}, "ground_state": {"method": "r²SCAN", "program": "dft", "energy_above_hull_meV_per_atom": 0, "magnetic_order": "none"}, "run_times": {"this_property": ["The learned potential PET-OMat, first guess at the structure, which DFT may not use (6 atoms): 12 s on 4 vCPUs (Intel Xeon).", "The learned potential PET-OMat, screening and relaxations of candidate slabs, 3 runs (at most 112 atoms): from 25 s (1 face) to 4.1 min (13 faces) on 16 vCPUs (Intel Xeon), summing to 5.7 min.", "r²SCAN relaxation in a fixed cell, 4 runs (cell with vacuum): from 31 s (24 atoms, 45 k-points, 5 steps) to 66 s (30 atoms, 36 k-points, 7 steps) on 16 vCPUs (AMD EPYC), summing to 3.7 min.", "r²SCAN single point, 5 runs: from 24 s (12 atoms, 936 k-points) to 64 s (48 atoms, 49 k-points, cell with vacuum) on 16 vCPUs (AMD EPYC), summing to 3.7 min.", "r²SCAN single point, 2 runs (6 atoms): 58 s (1,638 k-points) and 85 s (1,560 k-points) on 4 vCPUs (AMD EPYC).", "r²SCAN single point (24 atoms, 104 k-points, cell with vacuum): 63 s on 16 vCPUs (AMD EPYC).", "r²SCAN single point with band energies (48 atoms, 49 k-points, bands at 16 k-points, cell with vacuum): 1.7 min on 16 vCPUs (AMD EPYC).", "Together these used 4.4 vCPU-hours.", "These runs were for 4 cuts of its faces together."]}}